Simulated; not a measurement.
{"formula": "LaMgCuGa", "space_group": "F-43m", "property": "optical response and colour of a metal", "method": {"name": "r²SCAN", "program": "dft", "known_error": "In our tests on 21 metals, its reflectance near 633 nm missed the measured one by 4 percentage points in the median, but by 19 to 28 in copper, TiN and AuAl₂, and in an earlier test by 38 in VN."}, "notes": ["The spectrum is that of independent particles, without local fields or spin–orbit coupling. The free electrons' damping isn't calculated, but taken as 0.1 eV. The transitions between bands are smeared by 0.1 eV, and their lifetimes, which would smooth peaks and dips, are left out.", "A reflectance is a flat surface's at normal incidence, and the colour is that of its mirror reflection in daylight. They and ε are means over polarisations. The film is free-standing and has that mean ε, and the sunlight is AM1.5G. The sphere is far smaller than the wavelength, and a value for a range is a mean over photon energy. The dip is the lowest clear local minimum from 390 to 750 nm, and its place is only rough.", "r²SCAN puts the filled d bands of Cu too high, so any transitions from them begin too low, in a true metal by some tenths of an eV. r²SCAN misplaces the f levels of La, so the transitions from or to them are unreliable.", "The lowest plasmon is taken as the first energy at which ε₁ rises through zero with an ε₂ under 2, or under 5 if that zero is sharp. The strongest peak of energy loss can lie far higher. Over 8 eV ε₁ often grazes zero, so the plasmon can be many eV wide, and another zero could have counted. Its energy hasn't been tested against measurement."], "values": {"unscreened_plasma_energy_of_free_electrons_eV": 4.93, "lowest_plasmon_eV": 12.39, "interband_onset_eV": 0.31, "reflectance_percent": {"450 nm": 50, "550 nm": 57, "633 nm": 63, "650 nm": 64}, "permittivity_at_633_nm": {"ε1": -8.2, "ε2": 22}, "dip_in_reflectance": {"wavelength_nm": 460, "reflectance_percent": 50}, "interband_ε2": {"0.5 eV": 6.9, "0.75 eV": 16, "1 eV": 24, "1.25 eV": 26, "1.5 eV": 29, "2 eV": 20, "3 eV": 16, "5 eV": 7.6}, "plasmonic_quality_−ε1/ε2_at_633_nm": 0.38, "colour_CIELAB": {"L*": 81, "a*": 2, "b*": 6, "C*": 7}, "sunlight_absorbed_by_an_opaque_piece_percent": 41, "daylight_through_a_10_nm_film_percent": 25, "absorption_of_a_small_sphere_in_water_um2_per_um3": {"400 to 700 nm": 16, "700 to 1350 nm": 4.5}, "mean_interband_ε2_from_800_to_2500_nm": 21}, "structure": {"cell": {"a": 6.994}, "sites": [["La", "4a", 0, 0, 0], ["Mg", "4b", 0.5, 0.5, 0.5], ["Cu", "4c", 0.25, 0.25, 0.25], ["Ga", "4d", 0.75, 0.75, 0.75]], "relaxed_in": "r²SCAN", "starting_structure": "a calculated one from the Alexandria database"}, "ground_state": {"method": "r²SCAN", "program": "dft", "energy_above_hull_meV_per_atom": 106, "magnetic_order": "none"}, "notes_on_the_results": {"notes": ["The mean ε₁ first rises through zero at 0.84 eV, but with an ε₂ of 23 that is too damped to count as a plasmon. The lowest zero that is sharp, or has little loss, is the plasmon at 12.39 eV.", "Up to 8 eV, the mean ε₂ of the transitions between bands has local peaks of 35 at 1.7 eV and 7.8 at 4.6 eV. It first reaches 1 at 0.31 eV. A clear window, in which it stays under 1 just above the plasmon, is looked for only where the plasmon lies under 5 eV.", "Between 0.5 and 5 eV, a small sphere of it in water absorbs with its most prominent peak at 4.00 eV, where its cross-section for each volume is 71 μm² per μm³ and ε is −2.9 + 6.0i. The sphere's plasmon needs ε₁ near −3.5 and a small ε₂."]}, "run_times": {"this_property": ["r²SCAN single point with independent-particle optics (4 atoms, 9×9×9 k-mesh, 64 bands, k·p interpolation between the k-points): 28 s on 4 vCPUs (AMD EPYC)."]}}